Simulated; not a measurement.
{"formula": "RhPdGe2", "space_group": "Pmc2_1", "property": "relaxed structure and formation energy", "method": {"name": "r²SCAN", "program": "dft", "known_error": "On alloys and other crystals with few anions or none in our tests, it missed measured formation enthalpies by 0.05 eV per atom and volumes by 1.5% on average. Its competing phases and elements may have used one too. Put on one zero, their energies agreed within 0.13 meV per atom in nine of ten, but about one magnetic run in fifty ended in another state."}, "notes": ["A learned potential took the relaxation's first steps, and DFT finished it. No distortion of lower symmetry was looked for, except any that an order of spins or orbitals brings, so the crystal may be unstable against one.", "The hull is built from a list of measured and predicted phases of these elements, in the same method. Most of those were relaxed by a learned potential and then loosely by DFT, which in a few left the potential's cell as it was.", "In our tests the cohesive energies of 22 transition metals missed by 0.4 eV per atom on average, and a compound carries its elements' errors in proportion.", "The states at the Fermi level are averaged over about 0.1 eV.", "A label such as Ge1 counts that element's sites, in the structure's order.", "The formation energy is relative to fcc Rh, fcc Pd (ferromagnetic in r²SCAN, unlike the real metal; the moments lower that metal by about 10 meV per Pd atom) and diamond Ge.", "Our list of phases has no other structure of this formula, so none was compared."], "structure": {"cell": {"a": 3.52, "b": 6.305, "c": 5.622}, "sites": [["Rh", "2a", 0, 0.0524, 0], ["Pd", "2b", 0.5, 0.4442, 0.0035], ["Ge", "2a", 0, 0.3175, 0.3177], ["Ge", "2b", 0.5, 0.1629, 0.6931]], "relaxed_in": "r²SCAN", "before_relaxation": {"source": "a calculated one from the Open Quantum Materials Database", "space_group": "Pmc2_1", "cell": {"a": 3.426, "b": 6.454, "c": 5.755}, "sites": [["Rh", "2a", 0, 0.0556, 0], ["Pd", "2b", 0.5, 0.4464, 0.0056], ["Ge", "2a", 0, 0.3115, 0.3202], ["Ge", "2b", 0.5, 0.1699, 0.6957]]}}, "values": {"formation_energy_eV_per_atom": -0.514, "energy_above_hull_meV_per_atom": 0, "cohesive_energy_eV_per_atom": 4.84, "band_gap_eV": 0.0, "states_at_fermi_level_per_eV_per_atom": 0.3, "unenhanced_sommerfeld_coefficient_mJ_per_K2_per_mol_of_atoms": 0.71, "density_g_per_cm3": 9.44, "volume_Å3_per_atom": 15.6, "magnetic_order": "none", "dimensions_of_bonding": 3, "is_polar": true, "nearest_neighbours_Å": {"Rh–Ge": 2.45, "Pd–Ge": 2.49}, "neighbours": {"Rh": "6 Ge at 2.45 to 2.56 Å, 2 Rh at 2.89 Å and 2 Pd at 3.03 Å", "Pd": "6 Ge at 2.49 to 2.70 Å, 2 Pd at 2.90 Å and 2 Rh at 3.03 Å", "Ge1": "2 Rh at 2.45 and 2.55 Å, 4 Pd (2 at 2.54 and 2 at 2.62 Å) and 2 Ge at 2.92 Å", "Ge2": "4 Rh (2 at 2.47 and 2 at 2.56 Å), 2 Pd at 2.49 and 2.70 Å and 2 Ge at 2.92 Å"}, "lowest_mixture_of_other_formulas": [{"formula": "Rh3PdGe4", "space_group": "Pm", "share_of_atoms": 0.5, "formation_energy_eV_per_atom": -0.545, "structure_is_from": "OQMD"}, {"formula": "RhPd3Ge4", "space_group": "Pm", "share_of_atoms": 0.5, "formation_energy_eV_per_atom": -0.469, "structure_is_from": "OQMD"}], "energy_above_that_mixture_meV_per_atom": -7}, "notes_on_the_results": {"notes": ["The relaxed crystal is itself among the listed phases, one from OQMD.", "No lower state came from starting with parallel spins."]}, "run_times": {"relaxation_and_ground_state": ["The learned potential PET-MAD, first guess at the structure, which DFT may not use (8 atoms): 10 s on 4 vCPUs (Intel Xeon).", "r²SCAN single point, 5 runs (8 atoms): from 14 s (72 k-points, spin-polarised) to 53 s (672 k-points) on 4 vCPUs, summing to 2.2 min.", "r²SCAN relaxation, 2 runs (8 atoms): 17 s (320 k-points, 7 steps) and 27 s (672 k-points, 6 steps) on 16 vCPUs (AMD EPYC).", "r²SCAN single point with band energies (8 atoms, 360 k-points, bands at 307 k-points): 15 s on 16 vCPUs (Intel Xeon).", "Together these used 25 vCPU-minutes."]}}